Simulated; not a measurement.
{"formula": "CoSF", "space_group": "P2/m", "property": "relaxed structure and formation energy", "method": {"name": "r²SCAN", "program": "dft", "known_error": "On oxides and halides in our tests, it missed measured formation enthalpies by 0.07 eV per atom and volumes by 1% on average. Its competing phases and elements may have used one too. Put on one zero, their energies agreed within 0.13 meV per atom in nine of ten, but about one magnetic run in fifty ended in another state."}, "notes": ["A learned potential took the relaxation's first steps, and DFT finished it. No distortion of lower symmetry was looked for, except any that an order of spins or orbitals brings, so the crystal may be unstable against one.", "The hull is built from a list of measured and predicted phases of these elements, in the same method. Most of those were relaxed by a learned potential and then loosely by DFT, which in a few left the potential's cell as it was.", "In our tests the cohesive energies of 22 transition metals missed by 0.4 eV per atom on average, and a compound carries its elements' errors in proportion.", "A label such as Co1 counts that element's sites, in the structure's order.", "Our list of phases has no other structure of this formula, so none was compared.", "Its gap is called direct or indirect in the zone of the magnetic cell, which is twice as large as the crystal's primitive cell and folds its bands.", "r²SCAN can choose the wrong magnetic order, or give one to a crystal that really has none."], "caution": "Some of these results are doubtful; see the notes after them.", "values": {"formation_energy_eV_per_atom": -1.215, "energy_above_hull_meV_per_atom": 137, "cohesive_energy_eV_per_atom": 4.07, "band_gap_eV": 0.94, "gap_is_direct": true, "least_direct_gap_eV": 0.94, "density_g_per_cm3": 4.54, "volume_Å3_per_atom": 13.42, "magnetic_order": "antiferromagnetic", "kind_of_order_is_decided_in_this_method": true, "net_moment_μB_per_formula_unit": 0.0, "dimensions_of_bonding": 3, "is_polar": false, "nearest_neighbours_Å": {"Co–F": 2.06, "S–S": 2.13}, "neighbours": {"Co1": "4 F at 2.06 Å and 2 S at 2.45 Å [CoF₄S₂ octahedron, angles 76 to 104°]", "Co2": "2 F at 2.21 Å and 4 S at 2.22 Å [CoF₂S₄ octahedron, angles 86 to 94°]", "S": "1 S at 2.13 Å and 3 Co (2 at 2.22 and 1 at 2.45 Å)", "F": "3 Co (2 at 2.06 and 1 at 2.21 Å)"}, "shortest_distances_of_other_pairs_Å": {"Co–Co": 3.25}, "lowest_mixture_of_other_formulas": [{"formula": "CoF2", "space_group": "P4_2/mnm", "share_of_atoms": 0.5, "formation_energy_eV_per_atom": -2.244, "structure_is_from": "the Materials Project"}, {"formula": "CoS2", "space_group": "Pa-3", "share_of_atoms": 0.5, "formation_energy_eV_per_atom": -0.46, "structure_is_from": "the Materials Project"}], "energy_above_that_mixture_meV_per_atom": 137}, "structure": {"cell": {"a": 4.422, "b": 3.245, "c": 5.65, "beta": 96.63}, "sites": [["Co", "1a", 0, 0, 0], ["Co", "1h", 0.5, 0.5, 0.5], ["S", "2m", 0.2066, 0, 0.6168], ["F", "2n", 0.2482, 0.5, 0.138]], "relaxed_in": "r²SCAN", "before_relaxation": {"source": "a calculated one from the Open Quantum Materials Database", "space_group": "P2/m", "cell": {"a": 4.364, "b": 3.277, "c": 5.272, "beta": 96.66}, "sites": [["Co", "1a", 0, 0, 0], ["Co", "1h", 0.5, 0.5, 0.5], ["S", "2m", 0.2053, 0, 0.629], ["F", "2n", 0.2681, 0.5, 0.1497]]}}, "notes_on_the_results": {"notes": ["Through its 2 S and 4 F, Co1 shares edges with 2 Co, and corners with 8 Co (Co–F/S–Co 123 to 124°). Through its 4 S and 2 F, Co2 shares edges with 2 Co, and corners with 8 Co (Co–F/S–Co 123 to 124°).", "The formation energy is relative to ferromagnetic fcc Co (lower in r²SCAN than its usual form), orthorhombic S₈ and F₂ molecules.", "Without a U, the gap in r²SCAN of a compound with moments on an open d shell can be several times too narrow."]}, "run_times": {"relaxation_and_ground_state": ["The learned potential PET-OMat, first guess at the structure, which DFT may not use (6 atoms): 9 s on 4 vCPUs (Intel Xeon).", "r²SCAN single point, 23 runs: from 8 s (6 atoms, 240 k-points, light settings) to 29 s (6 atoms, 480 k-points, spin-polarised) on 4 vCPUs (AMD EPYC), summing to 7.4 min.", "r²SCAN single point, 8 runs (spin-polarised): from 9 s (12 atoms, 120 k-points, light settings) to 18 s (12 atoms, 252 k-points, light settings) on 16 vCPUs (AMD EPYC), summing to 1.7 min.", "r²SCAN relaxation, 5 runs (spin-polarised): from 11 s (6 atoms, 240 k-points, 7 steps) to 18 s (12 atoms, 240 k-points, 5 steps) on 16 vCPUs (AMD EPYC), summing to 74 s.", "r²SCAN single point with band energies, 3 runs (12 atoms, 240 k-points, spin-polarised): from 13 s (bands at 10 k-points) to 21 s (bands at 134 k-points) on 16 vCPUs (AMD EPYC), summing to 49 s.", "Together these used 90 vCPU-minutes."]}}